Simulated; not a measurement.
{"formula": "NbTeI3", "space_group": "P2/c", "property": "refractive index and optical absorption", "method": {"name": "r²SCAN+rVV10 by independent particles, moved to HSE06's gap, without excitons, local fields, phonons or spin–orbit coupling", "program": "dft", "known_error": "In our tests on 54 crystals with direct gaps over 1.2 eV, it missed the refractive index measured below the gap by 3% on average, while Abbe numbers were about a quarter too high, and absorption near the edge was often only half the measured."}, "notes": ["Local fields would lower the index and the absorption most for light polarised perpendicular to its chains. If p, d or f levels of Te and I form a band edge, spin–orbit coupling mixes them, which can brighten a weak or forbidden transition, though not one that parity forbids, and can shrink the spread between polarisations.", "The onsets share the error of HSE06's gap. We have no test on such crystals, and in our tests on other compounds of early transition metals HSE06 was usually wider than the measured gap, mostly an edge of absorption, by 0.4 to 1.0 eV."], "caution": "The crystal's structure or ground state is in some doubt; see the notes after the results.", "structure": {"cell": {"a": 7.162, "b": 7.465, "c": 13.511, "beta": 98.52}, "sites": [["Nb", "4g", 0.0654, 0.1443, 0.1531], ["Te", "4g", 0.1762, 0.4156, 0.3023], ["I", "4g", 0.1509, 0.1883, 0.5449], ["I", "4g", 0.2596, 0.0621, 0.8074], ["I", "4g", 0.3642, 0.2955, 0.0705]], "relaxed_in": "r²SCAN+rVV10", "starting_structure": "a calculated one from the Materials Project"}, "values": {"refractive_index_at_long_wavelengths": 2.86, "electronic_permittivity": 8.16, "refractive_index_at_589_nm": 3.38, "refractive_index_at_589_nm_by_polarisation": {"along b": 3.01, "at 35° from a": 3.49, "at 44° from c": 3.62}, "birefringence_at_long_wavelengths": 0.306, "birefringence_at_589_nm": 0.604, "abbe_number": null, "onset_of_direct_absorption_at_1_per_μm_eV": 1.43, "onset_above_band_gap_eV": 0.21, "onset_of_direct_absorption_at_10_per_μm_eV": 2.2, "direct_absorption_at_589_nm_per_μm": 9.2, "efficiency_of_an_ideal_solar_cell_0.5_μm_thick_by_direct_absorption_percent": 26.6}, "ground_state": {"method": "r²SCAN+rVV10", "program": "dft", "energy_above_hull_meV_per_atom": 0, "magnetic_order": "none"}, "notes_on_the_results": {"notes": ["Every transition is moved up by 0.58 eV, which makes the least direct gap 1.27 eV, as in HSE06. The band gap in HSE06 is 1.22 eV, and without phonons nothing is absorbed between the two.", "The transition across r²SCAN+rVV10's least direct gap, at Γ, is forbidden or nearly so: its Kane energy 2|p|²/m is under 0.01 eV. The first transition at that point whose mean Kane energy is 1 eV or more lies 1.99 eV higher.", "Some polarisation reaches 1 per μm at 1.42 eV, and at 1.53 eV all of them do, a spread of 0.11 eV. The first polarisation lies at 37° from a and the last at 25° from c, 87° apart.", "Up to 8 eV, the mean ε₂, smoothed by 0.1 eV, has peaks of 7.1 at 2.5 eV, 8.9 at 3.1 eV and 7.3 at 4.3 eV.", "Light of 589 nm lies above the direct gap, so the index there is the real part of a complex one, which we haven't tested and which can change fast with the wavelength. The mean index doesn't rise from 656 nm to 486, where it is 3.36 and 3.13, so it has no Abbe number.", "Sunlight (AM1.5G) offers 39.1 mA/cm² above the band gap of 1.22 eV, of which a film 500 nm thick on a mirror, with no reflection at its front, absorbs 31.5 by direct transitions. With only the radiative loss of a perfect absorber with that gap, a film's efficiency would be 26.6%.", "The remaining notes are on the crystal's structure and ground state.", "At its size, the gap in r²SCAN+rVV10 is typically 20 to 40% too narrow, by our tests, and can be under half the real one."]}, "run_times": {"this_property": ["HSE06 single point with band energies (20 atoms, 18 k-points, bands at 7 k-points): 42 s on 32 vCPUs (AMD EPYC).", "r²SCAN+rVV10 single point with independent-particle optics (20 atoms, 48 k-points, 24-point k-mesh for the optics, 301 bands, k·p interpolation between the k-points): 90 s on 16 vCPUs (Intel Xeon).", "r²SCAN+rVV10 single point with independent-particle optics (20 atoms, 48 k-points, 1 k-point for the optics, 54 empty bands): 39 s on 16 vCPUs (AMD EPYC).", "Together these used 57 vCPU-minutes."]}}